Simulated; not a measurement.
{"formula": "LaPS", "space_group": "Pnma", "property": "surface energy and band edges", "of": {"face": "(1 0 1)", "termination": "La, with LaS at 0.22 Å beneath it as cut"}, "method": {"name": "r²SCAN on a slab, with HSE06 for the band edges that are marked so", "program": "dft", "known_error": "In our tests on ten faces, ionisation energies were on average 0.4 eV off in HSE06 and 0.8 in r²SCAN, and up to 1.1 and 1.7 too low (MgO), and seven faces' affinities 0.3 and 0.4 eV off on average, and up to 0.9 and 1.2; the surface energy is untested."}, "notes": ["The cut breaks 7.8 La–P (3.28 to 3.34 Å) and 7.8 La–S (2.89 to 3.02 Å) bonds per nm², for the two new faces together.", "The slab is bare and stoichiometric. A learned potential (PET-OMat) chose its cut and starting positions, from which r²SCAN relaxed it, with its middle held. A reconstruction may have been missed."], "caution": "The crystal's structure or ground state is in some doubt; see the notes after the results.", "structure": {"cell": {"a": 5.737, "b": 5.636, "c": 17.342}, "sites": [["La", "4c", 0.0163, 0.25, 0.1374], ["La", "4c", 0.483, 0.25, 0.8504], ["P", "8d", 0.1879, 0.0497, 0.503], ["S", "4c", 0.0144, 0.25, 0.311], ["S", "4c", 0.4876, 0.25, 0.6801]], "relaxed_in": "r²SCAN", "starting_structure": "a calculated one from the Materials Project", "slab": {"atoms": 72, "thickness_A": 16.3, "surface_cell": {"a": 5.64, "b": 18.27, "gamma": 90.0}}}, "values": {"surface_energy_J_per_m2": 0.6, "ionisation_energy_eV": 3.61, "electron_affinity_eV": 3.12, "ionisation_energy_hse06_eV": 3.82, "electron_affinity_hse06_eV": 3.09, "gap_at_face_eV": 0.49, "tensile_surface_stress_averaged_over_directions_N_per_m": 0.8, "outer_atoms_move_out_from_slab_middle_A": {"La": -0.32}}, "ground_state": {"method": "r²SCAN", "program": "dft", "energy_above_hull_meV_per_atom": 0, "magnetic_order": "none"}, "notes_on_the_results": {"notes": ["The remaining notes are on the crystal's structure and ground state.", "Learned potentials relaxed some other structures of this formula and put them higher, and DFT didn't calculate them, so one may still be lower.", "In r²SCAN, a gap as narrow as this crystal's is often half the real one, or less."]}, "run_times": {"this_property": ["The learned potential PET-OMat, first guess at the structure, which DFT may not use (24 atoms): 21 s on 4 vCPUs (Intel Xeon).", "The learned potential PET-OMat, screening and relaxations of candidate slabs, 3 runs (at most 128 atoms): from 52 s (1 face) to 2.9 min (12 faces) on 16 vCPUs, summing to 5.5 min.", "r²SCAN relaxation in a fixed cell, 7 runs (cell with vacuum): from 27 s (24 atoms, 16 k-points, 6 steps) to 2.6 min (72 atoms, 21 k-points, 5 steps) on 16 vCPUs (AMD EPYC), summing to 8.5 min.", "r²SCAN single point, 5 runs: from 26 s (24 atoms, 9 k-points, cell with vacuum) to 53 s (24 atoms, 25 k-points, cell with vacuum) on 4 vCPUs (AMD EPYC), summing to 3.0 min.", "r²SCAN single point, 8 runs: from 15 s (24 atoms, 70 k-points) to 3.6 min (72 atoms, 40 k-points, cell with vacuum) on 16 vCPUs (AMD EPYC), summing to 8.1 min.", "r²SCAN single point with band energies, 3 runs (cell with vacuum): from 85 s (72 atoms, 10 k-points, bands at 13 k-points) to 5.4 min (72 atoms, 40 k-points, bands at 18 k-points) on 16 vCPUs (AMD EPYC), summing to 8.7 min.", "r²SCAN single point with band energies (24 atoms, 36 k-points, bands at 1 k-point): 28 s on 4 vCPUs (AMD EPYC).", "HSE06 single point with band energies (24 atoms, 18 k-points, bands at 5 k-points): 21 s on 32 vCPUs (AMD EPYC).", "HSE06 single point, 3 runs (cell with vacuum): from 6.7 min (24 atoms, 9 k-points) to 1.7 h (48 atoms, 8 k-points) on 16 vCPUs (AMD EPYC), summing to 2.1 h.", "Together these used 42 vCPU-hours.", "These runs were for 3 cuts of its faces together."]}}